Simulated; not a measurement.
{"formula": "VNiRhIr", "space_group": "Pmmm", "property": "optical response and colour of a metal", "method": {"name": "r²SCAN", "program": "dft", "known_error": "In our tests on 21 metals, its reflectance near 633 nm missed the measured one by 4 percentage points in the median, but by 19 to 28 in copper, TiN and AuAl₂, and in an earlier test by 38 in VN."}, "notes": ["The spectrum is that of independent particles, without local fields or spin–orbit coupling. The free electrons' damping isn't calculated, but taken as 0.1 eV. The transitions between bands are smeared by 0.1 eV, and their lifetimes, which would smooth peaks and dips, are left out.", "A reflectance is a flat surface's at normal incidence, and the colour is that of its mirror reflection in daylight. They and ε are means over polarisations. The film is free-standing and has that mean ε, and the sunlight is AM1.5G. The sphere is far smaller than the wavelength, and a value for a range is a mean over photon energy.", "These are the figures of the magnetic order that is given, and can change much with that order. The plasma energy and colour can be far off if the moments are false.", "The lowest plasmon is taken as the first energy at which ε₁ rises through zero with an ε₂ under 2, or under 5 if that zero is sharp."], "caution": "The crystal's structure or ground state is in some doubt; see the notes after the results.", "structure": {"cell": {"a": 3.557, "b": 3.787, "c": 3.808}, "sites": [["V", "1a", 0, 0, 0], ["Ni", "1g", 0, 0.5, 0.5], ["Rh", "1d", 0.5, 0, 0.5], ["Ir", "1f", 0.5, 0.5, 0]], "relaxed_in": "r²SCAN", "starting_structure": "a calculated one from the Alexandria database"}, "values": {"unscreened_plasma_energy_of_free_electrons_eV": 4.49, "least_unscreened_plasma_energy_over_polarisations_eV": 4.17, "polarisation_of_plasmon_and_onset": "along c", "lowest_plasmon_eV": null, "interband_onset_eV": null, "reflectance_percent": {"450 nm": 69, "550 nm": 71, "633 nm": 71, "650 nm": 71}, "permittivity_at_633_nm": {"ε1": -8.7, "ε2": 56}, "interband_ε2": {"0.5 eV": 49, "0.75 eV": 64, "1 eV": 68, "1.25 eV": 65, "1.5 eV": 65, "2 eV": 54, "3 eV": 27, "5 eV": 7.0}, "plasmonic_quality_−ε1/ε2_at_633_nm": 0.15, "colour_CIELAB": {"L*": 87, "a*": 0, "b*": 2, "C*": 2}, "sunlight_absorbed_by_an_opaque_piece_percent": 30, "daylight_through_a_10_nm_film_percent": 7, "width_of_hyperbolic_range_eV": 0.0, "absorption_of_a_small_sphere_in_water_um2_per_um3": {"400 to 700 nm": 6.6, "700 to 1350 nm": 2.1}, "mean_interband_ε2_from_800_to_2500_nm": 63}, "ground_state": {"method": "r²SCAN", "program": "dft", "energy_above_hull_meV_per_atom": 19, "magnetic_order": "ferrimagnetic"}, "notes_on_the_results": {"notes": ["The free electrons' plasma energy is 4.49 eV (4.2 along a, 4.5 along b and 4.8 along c). The plasmon is given for light polarised along c, where the crystal conducts best. That polarisation's ε₁ first rises through zero at 0.59 eV, but with an ε₂ of 63 that is too damped to count as a plasmon. That polarisation has no plasmon up to 24 eV.", "Up to 8 eV, the mean ε₂ of the transitions between bands has a local peak of 70 at 0.9 eV. For light polarised along c, the ε₂ of the transitions between bands is already over 1 at 0.3 eV, the lowest energy that is looked at, so no onset is given.", "At 633 nm, depending on the polarisation, it reflects 72% along a, 72% along b and 70% along c, a contrast of 2 points.", "The absorption of a small sphere of it in water has no strong, clear peak between 0.5 and 5 eV, but rises to 61 μm² per μm³ by 5 eV. The sphere's plasmon needs ε₁ near −3.5 and a small ε₂.", "From 1.53 eV to 1.90 eV, ε₁ is negative for one polarisation and positive for another, and that is the widest of several such stretches. But to count as hyperbolic it has to be larger in size than ε₂ in both, and no such range is 0.05 eV wide. Within that stretch it comes nearest at 1.68 eV, where ε is −5.5 + 60i along a, 2.8 + 64i along b and 12 + 60i along c.", "The remaining notes are on the crystal's structure and ground state.", "DFT often gives a metal weak moments that the real one lacks, so this one's may not be real."]}, "run_times": {"this_property": ["r²SCAN single point with independent-particle optics (4 atoms, 4,056 k-points, 2,028-point k-mesh for the optics, 73 bands, k·p interpolation between the k-points, spin-polarised): 58 s on 16 vCPUs (AMD EPYC)."]}}